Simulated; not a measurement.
{"formula": "Nb3Pt2N", "space_group": "P4_132", "property": "orbital make-up of the electronic states", "method": {"name": "r²SCAN, with Löwdin's projections of the states", "program": "our DFT code", "known_error": "In our tests on 61 crystals, our DFT code and VASP agreed within 0.05 eV on a centre and 1 point on a share nine times in ten, but another choice of orbitals often changes a share by 10 to 60% of itself, and typically moves a centre by 0.1 eV, or by 0.3 for an early metal's d and 0.7 for a metal's p."}, "notes": ["Our DFT code projects the states on free atoms' orbitals, made orthogonal by Löwdin's method, and our own script averages over energy, so counts and shares are approximate.", "A shell's centre is the mean energy of the middle 80% of its filled states, over all its element's atoms, and its marks are the means around their 10% and 90% points. Its count includes its share of the bonds, so a formally empty shell has one too.", "What a shell has below the lowest energy that is counted, as in the 2s bands of N, O and F, is left out, so its count can be short.", "Energies are from the Fermi level, and states are counted down to −12 eV. A shell may have gaps between its marks, so its centre is a mean and needn't be a level. Weight in a distant band can pull a mark far out, and the centre too.", "Densities of states are of both spins, and are converged to about 5%, except beside narrow peaks and in dips. Those at the Fermi level are averaged over about 0.1 eV, so beside a steep edge they take in its tail.", "The rest of the states lies in shells that aren't named, such as most elements' outer s, or in no orbital, as between the atoms. Most metals' empty p shells aren't projected on, so their neighbours' counts and shares take in part of that weight.", "These states are calculated without spin–orbit coupling, which would split Pt 5d."], "structure": {"cell": {"a": 7.028}, "sites": [["Nb", "12d", 0.125, 0.2038, 0.4538], ["Pt", "8c", 0.0602, 0.0602, 0.0602], ["N", "4a", 0.375, 0.375, 0.375]], "relaxed_in": "r²SCAN", "starting_structure": "a calculated one from the Alexandria database"}, "values": {"filled_shells": {"Nb 4d": {"electrons_per_atom": 4.0, "centre_eV": -2.78, "lower_mark_eV": -6.2, "upper_mark_eV": -0.4}, "Pt 5d": {"electrons_per_atom": 8.8, "centre_eV": -3.9, "lower_mark_eV": -5.7, "upper_mark_eV": -1.3}, "N 2p": {"electrons_per_atom": 4.0, "centre_eV": -5.4, "lower_mark_eV": -7.0, "upper_mark_eV": -2.9}}, "states_at_the_fermi_level_per_eV_per_atom": 0.68, "mean_states_per_eV_per_atom_in_ranges_from_the_fermi_level": {"−1.5 to 0 eV": 0.8, "−0.3 to 0 eV": 0.7, "0 to 0.3 eV": 0.62, "0 to 1.5 eV": 0.48}, "shares_at_the_fermi_level_percent": {"Nb 4d": 67, "Pt 5d": 23, "N 2p": 2, "the rest": 8}, "states_at_the_fermi_level_per_eV_per_atom_of_its_element": {"Nb 4d": 0.91, "Pt 5d": 0.47, "N 2p": 0.099}}, "ground_state": {"method": "r²SCAN", "program": "our DFT code", "energy_above_hull_meV_per_atom": 20, "magnetic_order": "none"}, "notes_on_the_results": {"notes": ["Within 1.5 eV of the Fermi level the density of states, per eV and atom and averaged over about 0.1 eV, is highest (1.15) at −1.30 eV. It stays above half of that from −2.63 to +0.18 eV, which reaches beyond those 1.5 eV. Within 1.5 eV of the Fermi level it is lowest (0.27) at +0.80 eV."]}, "run_times": {"this_property": ["Our DFT code, r²SCAN single point with density of states (24 atoms, 5×5×5 k-mesh, 10×10×10 k-mesh for the density of states): 49 s on 16 vCPUs (AMD EPYC)."]}}